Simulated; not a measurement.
{"formula": "CsPuWO6", "space_group": "Imma", "property": "refractive index and optical absorption", "method": {"name": "r²SCAN by independent particles, moved to HSE06's gap, without excitons, local fields, phonons or spin–orbit coupling", "program": "dft", "known_error": "We have no test on magnets, and in our tests on 54 other crystals with direct gaps over 1.2 eV, it missed the refractive index measured below the gap by 3% on average."}, "notes": ["Spin–orbit coupling, which is left out, splits a partly filled f shell, and may change the gap and this spectrum markedly.", "The onsets share the error of HSE06's gap. We have no test on such magnets, and in our tests on four magnetic dioxides of actinides HSE06 missed the measured gap by 0.3 eV on average.", "The remaining notes are on the crystal's structure and ground state.", "A partly filled 5f shell has several states in r²SCAN, and a calculation can end in one that is up to 0.1 eV per atom above the lowest, with another gap and another ranking of the magnetic orders.", "r²SCAN puts the filled 5f levels of plutonium too high and the empty ones too low, so the real gap may be much wider than r²SCAN's, as it was by 1.5 to 2 eV in our tests of three dioxides.", "With spin–orbit coupling a gap in r²SCAN is usually too narrow, so it needn't be nearer the real one than the gap without.", "r²SCAN can choose the wrong magnetic order, or give one to a crystal that really has none."], "caution": "Some of these results are doubtful; see the notes after them.", "structure": {"cell": {"a": 7.426, "b": 7.707, "c": 10.764}, "sites": [["Cs", "4e", 0, 0.25, 0.6168], ["Pu", "4a", 0, 0, 0], ["W", "4c", 0.25, 0.25, 0.25], ["O", "4e", 0, 0.25, 0.296], ["O", "4e", 0, 0.25, 0.9235], ["O", "16j", 0.2044, 0.074, 0.1297]], "relaxed_in": "r²SCAN", "starting_structure": "a calculated one from the Alexandria database"}, "values": {"refractive_index_at_long_wavelengths": 2.2, "electronic_permittivity": 4.83, "refractive_index_at_589_nm": 2.34, "refractive_index_at_589_nm_by_polarisation": {"along a": 2.25, "along b": 2.46, "along c": 2.31}, "birefringence_at_long_wavelengths": 0.134, "birefringence_at_589_nm": 0.219, "abbe_number": null, "onset_of_direct_absorption_at_1_per_μm_eV": 2.55, "onset_above_band_gap_eV": 0.21, "onset_of_direct_absorption_at_10_per_μm_eV": 3.01, "direct_absorption_at_589_nm_per_μm": 0, "efficiency_of_an_ideal_solar_cell_0.5_μm_thick_by_direct_absorption_percent": 11.1}, "ground_state": {"method": "r²SCAN", "program": "dft", "energy_above_hull_meV_per_atom": 59, "magnetic_order": "antiferromagnetic"}, "notes_on_the_results": {"notes": ["Every transition is moved up by 1.29 eV, which makes the least direct gap 2.34 eV, as in HSE06. That is also its band gap.", "The transition across r²SCAN's least direct gap is forbidden or nearly so: its Kane energy 2|p|²/m is under 0.01 eV. The first transition at that point whose mean Kane energy is 1 eV or more lies 2.17 eV higher.", "Some polarisation reaches 1 per μm at 2.48 eV, and at 2.95 eV all of them do, a spread of 0.47 eV. By axis, it is first reached at 2.67 eV along a, 2.51 eV along b and 2.52 eV along c.", "Up to 9 eV, the mean ε₂, smoothed by 0.1 eV, has peaks of 1.9 at 3.2 eV and 6.0 at 5.8 eV.", "The mean index rises by 0.1849 from 656 to 486 nm, for an Abbe number of 7.3, which doesn't count, since the crystal absorbs at or near those wavelengths.", "Sunlight (AM1.5G) offers 8.3 mA/cm² above the band gap of 2.34 eV, of which a film 500 nm thick on a mirror, with no reflection at its front, absorbs 5.9. With only the radiative loss of a perfect absorber with that gap, a film's efficiency would be 11.1%. That is as uncertain as the absorption near the edge.", "The shift exceeds the gap that it corrects, so the strength of the absorption near the edge is uncertain. Where that absorption is strong, the index is uncertain too, even at long wavelengths. In a magnet one shift for all transitions is crude, and those within an ion's own shell, which colour many such crystals, are missing. Its magnetic order, with its orbitals, has less symmetry than the given structure, and so adds to any difference between polarisations. Domains, or warmth, would average that part out. With Pu, spin–orbit coupling could lower the edge by anything from almost nothing to about 1.2 eV, and no value from this spectrum is corrected for that. If p, d or f levels of Pu and W form a band edge, spin–orbit coupling mixes them, which can brighten a weak or forbidden transition, though not one that parity forbids, and can shrink the spread between polarisations. r²SCAN misplaces the f levels of Pu, so the transitions from or to them are unreliable.", "The order of its spins splits polarisations that the given structure makes alike, so the spread of the onsets is unsure, and the birefringence may owe something to that order.", "The remaining notes are on the crystal's structure and ground state.", "The ground state's moments on plutonium are the spins alone, without the orbital moments that spin–orbit coupling brings. The real moments on plutonium, and their order, may be quite different, or they may vanish.", "In its magnetic order, a distortion shifts atoms by up to 0.03 Å, which is averaged out in the structure that is given.", "The ground state's band edges weren't searched for again with spin–orbit coupling, so its gap with that may be too wide."]}, "run_times": {"this_property": ["HSE06 single point with band energies (36 atoms, 15 k-points, bands at 5 k-points, spin-polarised): 54 min on 32 vCPUs (Intel Xeon).", "PBEsol+U single point, 2 runs (36 atoms, 4 k-points, spin-polarised): 39 s to 6.1 min each on 4 vCPUs (Intel Xeon).", "PBEsol+U search for the lowest filling of the orbitals (36 atoms, 4 k-points, spin-polarised, light settings): 9.8 min on 4 vCPUs (Intel Xeon).", "HSE06 single point with band energies, with its SCF unconverged, 2 runs (36 atoms, 15 k-points, bands at 5 k-points, spin-polarised): 7.5 to 10 min each on 32 vCPUs (Intel Xeon).", "r²SCAN single point with independent-particle optics, 2 runs (36 atoms, 64 k-points, spin-polarised): 4.2 min (1 k-point for the optics, 116 empty bands) and 56 min (192 empty bands, k·p interpolation between the k-points) on 16 vCPUs (Intel Xeon).", "Together these used 55 vCPU-hours."]}}